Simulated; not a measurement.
{"formula": "Ac2CdZrO6", "space_group": "P2_1/c", "property": "electric field gradients and quadrupole couplings", "method": {"name": "r²SCAN", "program": "dft", "known_error": "In our tests on 74 crystals, 83 quadrupole couplings of various elements lay typically 10% from the measured ones, and within 25% four times in five, though small ones can be far off."}, "notes": ["The gradients are for atoms at rest. Vzz is the tensor's principal value of largest size. A coupling is the size of eQVzz/h, for the isotope's tabulated quadrupole moment Q (Stone, IAEA, INDC(NDS)-0833, 2021). A site's number counts its element's sites in the structure's order.", "We haven't compared a gradient at Ac with measurement, so the known error doesn't cover it.", "The values leave out spin–orbit coupling.", "The remaining notes are on the crystal's structure and ground state.", "The gap in r²SCAN is typically 20 to 30% too narrow, by our tests."], "caution": "Some of these results are doubtful; see the notes after them.", "structure": {"cell": {"a": 5.905, "b": 6.086, "c": 10.266, "beta": 124.9}, "sites": [["Cd", "2a", 0, 0, 0], ["Ac", "4e", 0.2361, 0.0496, 0.7483], ["Zr", "2d", 0.5, 0, 0.5], ["O", "4e", 0.1625, 0.1888, 0.4499], ["O", "4e", 0.2537, 0.716, 0.4407], ["O", "4e", 0.3664, 0.0412, 0.2629]], "relaxed_in": "r²SCAN", "starting_structure": "a calculated one from the Alexandria database"}, "values": {"sites": {"Cd": {"Vzz_1e21_V_per_m2": -1.24, "asymmetry": 0.91}, "Ac": {"Vzz_1e21_V_per_m2": -27.0, "asymmetry": 0.19}, "Zr": {"Vzz_1e21_V_per_m2": 1.97, "asymmetry": 0.63, "isotope": "91Zr", "quadrupole_coupling_size_MHz": 8.4, "highest_NQR_line_MHz": 2.36}, "O1": {"Vzz_1e21_V_per_m2": -2.31, "asymmetry": 0.26, "Vzz_axis": "at 53° to its shortest bond (to Zr)", "isotope": "17O", "quadrupole_coupling_size_MHz": 1.43, "highest_NQR_line_MHz": 0.424}, "O2": {"Vzz_1e21_V_per_m2": -2.42, "asymmetry": 0.41, "Vzz_axis": "at 53° to its shortest bond (to Zr)", "isotope": "17O", "quadrupole_coupling_size_MHz": 1.5, "highest_NQR_line_MHz": 0.436}, "O3": {"Vzz_1e21_V_per_m2": 2.16, "asymmetry": 0.44, "Vzz_axis": "towards a neighbouring Cd", "isotope": "17O", "quadrupole_coupling_size_MHz": 1.34, "highest_NQR_line_MHz": 0.387}}}, "ground_state": {"method": "r²SCAN", "program": "dft", "energy_above_hull_meV_per_atom": 0, "magnetic_order": "none"}, "notes_on_the_results": {"notes": ["By Löwdin's projections, O1's p orbital along the axis of Vzz holds 1.68 electrons, and the two across it 1.65 each on average; O2's p orbital along the axis of Vzz holds 1.68 electrons, and the two across it 1.66 each on average; O3's p orbital along the axis of Vzz holds 1.65 electrons, and the two across it 1.66 each on average. These counts move charge from anions to cations, so they compare only between sites with like neighbours, and to about 0.03 electron. In our tests an imbalance of under 0.2 electron followed the gradient poorly.", "Where the asymmetry is near 1, Vzz's sign and axis say little."]}, "run_times": {"this_property": ["r²SCAN single point with electric field gradients (20 atoms, 140 k-points): 15 s on 16 vCPUs (Intel Xeon).", "r²SCAN single point (20 atoms, 140 k-points): 24 s on 16 vCPUs (Intel Xeon).", "Together these used 10 vCPU-minutes."]}}